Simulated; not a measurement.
{"formula": "TiRh4Zn2Sn", "space_group": "P4/mmm", "property": "orbital make-up of the electronic states", "method": {"name": "r²SCAN, with Löwdin's projections of the states", "program": "our DFT code", "known_error": "In our tests on 61 crystals, our DFT code and VASP agreed within 0.05 eV on a centre and 1 point on a share nine times in ten, but another choice of orbitals often changes a share by 10 to 60% of itself, and typically moves a centre by 0.1 eV, or by 0.3 for an early metal's d and 0.7 for a metal's p."}, "notes": ["Our DFT code projects the states on free atoms' orbitals, made orthogonal by Löwdin's method, and our own script averages over energy, so counts and shares are approximate.", "A shell's centre is the mean energy of the middle 80% of its filled states, over all its element's atoms, and its marks are the means around their 10% and 90% points. Its count includes its share of the bonds, so a formally empty shell has one too.", "In our tests against measurement (in arXiv:1505.05245 and arXiv:2007.11150), r²SCAN put the d states of Zn and Cd 1.6 to 3.2 eV too high.", "Energies are from the Fermi level, and states are counted down to −12 eV, or −17 for Ti 3d, Zn 3d, Sn 5s and Sn 5p. A shell may have gaps between its marks, so its centre is a mean and needn't be a level. Weight in a distant band can pull a mark far out, and the centre too.", "Densities of states are of both spins, and are converged to about 5%, except beside narrow peaks and in dips. Those at the Fermi level are averaged over about 0.1 eV, so beside a steep edge they take in its tail.", "The rest of the states lies in shells that aren't named, such as most elements' outer s, or in no orbital, as between the atoms. Most metals' empty p shells aren't projected on, so their neighbours' counts and shares take in part of that weight.", "These states are calculated without spin–orbit coupling, which would split Sn 5p."], "values": {"filled_shells": {"Ti 3d": {"electrons_per_atom": 2.7, "centre_eV": -3.01, "lower_mark_eV": -5.2, "upper_mark_eV": -0.9}, "Rh 4d": {"electrons_per_atom": 8.6, "centre_eV": -3.07, "lower_mark_eV": -5.3, "upper_mark_eV": -1.6}, "Zn 3d": {"electrons_per_atom": 10.0, "centre_eV": -7.58, "lower_mark_eV": -7.8, "upper_mark_eV": -6.8}, "Sn 5s": {"electrons_per_atom": 1.3, "centre_eV": -9.14, "lower_mark_eV": -10.6, "upper_mark_eV": -4.5}, "Sn 5p": {"electrons_per_atom": 2.9, "centre_eV": -4.76, "lower_mark_eV": -7.6, "upper_mark_eV": -1.6}}, "states_at_the_fermi_level_per_eV_per_atom": 0.3, "mean_states_per_eV_per_atom_in_ranges_from_the_fermi_level": {"−1.5 to 0 eV": 0.31, "−0.3 to 0 eV": 0.22, "0 to 0.3 eV": 0.39, "0 to 1.5 eV": 0.73}, "shares_at_the_fermi_level_percent": {"Rh 4d": 54, "Ti 3d": 19, "Sn 5p": 10, "Sn 5s": 1, "the rest": 16}, "states_at_the_fermi_level_per_eV_per_atom_of_its_element": {"Ti 3d": 0.45, "Rh 4d": 0.32, "Zn 3d": 0.005, "Sn 5s": 0.017, "Sn 5p": 0.23}}, "structure": {"cell": {"a": 4.294, "c": 6.235}, "sites": [["Ti", "1a", 0, 0, 0], ["Rh", "4i", 0, 0.5, 0.2451], ["Zn", "1b", 0, 0, 0.5], ["Zn", "1c", 0.5, 0.5, 0], ["Sn", "1d", 0.5, 0.5, 0.5]], "relaxed_in": "r²SCAN", "starting_structure": "a calculated one from the Open Quantum Materials Database"}, "ground_state": {"method": "r²SCAN", "program": "our DFT code", "energy_above_hull_meV_per_atom": 3, "magnetic_order": "none"}, "notes_on_the_results": {"notes": ["Within 1.5 eV of the Fermi level the density of states, per eV and atom and averaged over about 0.1 eV, is highest (1.00) at +0.75 eV. Within 1.5 eV of the Fermi level it is lowest (0.17) at −0.40 eV."]}, "run_times": {"this_property": ["Our DFT code, r²SCAN single point with density of states (8 atoms, 384 k-points, 2,475-point k-mesh for the density of states): 52 s on 4 vCPUs (AMD EPYC)."]}}